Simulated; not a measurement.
{"formula": "Sr2CaUAs4", "space_group": "P2/m", "property": "magnetic ground state among collinear orders", "method": {"name": "r²SCAN+rVV10", "program": "dft", "known_error": "On compounds of Ce, Yb and the actinides in our tests, it told rightly whether a magnet has a net moment or is an antiferromagnet in 29 of 41, and gave moments to 30 of 43 that have no magnetic order. Its competing phases and elements may have used any of our builds. Put on one zero, their energies agreed within 0.13 meV per atom in nine of ten, but about one magnetic run in fifty ended in another state."}, "notes": ["The moments are spins alone, and a site's is that within a sphere whose radius is about 0.4 of its atom's shortest bond.", "A label such as As1 counts that element's sites, in the structure's order.", "The values with spin–orbit coupling rest on a further run, with no atom moved and the spins started along c. All the others leave it out. A small change in an actinide's spin doesn't show that the coupling matters little.", "A partly filled 5f shell has several states in r²SCAN, and a calculation can end in one that is up to 0.1 eV per atom above the lowest, with another gap and another ranking of the magnetic orders. In our tests, r²SCAN's volumes for metals with moments on uranium ran from 4% too small to 7% too large.", "The moments on uranium are the spins alone, without the orbital moment, which opposes the spin and is usually as large or larger. The real moments on uranium, and their order, may be quite different, and in many such metals they vanish.", "DFT can miss strong correlation in the 5f bands of uranium, so the real states at the Fermi level may be quite different.", "r²SCAN+rVV10 can give a metal moments that are too large, or that the real one lacks, and can choose the wrong order."], "caution": "Some of these results are doubtful; see the notes after them.", "structure": {"cell": {"a": 7.292, "b": 4.318, "c": 7.428, "beta": 109.48}, "sites": [["Sr", "1a", 0, 0, 0], ["Sr", "1e", 0.5, 0.5, 0], ["Ca", "1f", 0, 0.5, 0.5], ["U", "1g", 0.5, 0, 0.5], ["As", "2m", 0.2646, 0, 0.7187], ["As", "2n", 0.2791, 0.5, 0.2868]], "relaxed_in": "r²SCAN+rVV10", "starting_structure": "a calculated one from the Alexandria database"}, "values": {"magnetic_order": "antiferromagnetic", "kind_of_order_is_decided_in_this_method": true, "net_moment_μB_per_formula_unit": 0.0, "site_moments_μB": {"U": [0.79, -0.79], "As1": [0.08, -0.08], "As2": [0.09, -0.09]}, "with_spin_orbit": {"sizes_of_spin_moments_μB": {"U": 0.42}}, "without_it_on_the_same_k_points": {"sizes_of_spin_moments_μB": {"U": 0.79}}, "list_of_orders": [{"order": "the ground state's order (spins opposed in none of the U–U pairs at 4.32 Å, all at 7.29 Å and none at 7.43 Å)", "energy_meV_per_magnetic_atom": -7.1}, {"order": "spins opposed in none of the U–U pairs at 4.32 Å, all at 7.29 Å and half at 7.43 Å", "energy_meV_per_magnetic_atom": -6.9}, {"order": "spins opposed in none of the U–U pairs at 4.32 Å, all at 7.29 Å and all at 7.43 Å", "energy_meV_per_magnetic_atom": -6.7}, {"order": "spins opposed in none of the U–U pairs at 4.32 Å, half at 7.29 Å and half at 7.43 Å", "energy_meV_per_magnetic_atom": -6.0}, {"order": "spins opposed in all of the U–U pairs at 4.32 Å, all at 7.29 Å and none at 7.43 Å (0.5 μB on U)", "energy_meV_per_magnetic_atom": -0.3}, {"order": "parallel spins on U", "energy_meV_per_magnetic_atom": 0}]}, "ground_state": {"method": "r²SCAN+rVV10", "program": "dft", "energy_above_hull_meV_per_atom": 91}, "notes_on_the_results": {"notes": ["By their coarse meshes of k-points, the list's energies can be several meV off.", "Spins are parallel out to 4.32 Å, and opposed in all of the U–U pairs at 7.29 Å and in none at 7.43 Å. The spins form alternating (100) layers, 6.9 Å apart.", "This is the lowest state found from 12 collinear starts. The list's distances and energies, per U, are from rougher runs with fewer k-points, on the structure relaxed from parallel spins. With the full k-points, and relaxed only where that promised a gain, this state lies 7.7 meV per U below the state whose large U spins are parallel. Relaxing this order promised next to no gain, so its structure is the one to which the parallel start relaxed. The list leaves out further states, from −5.8 up."]}}